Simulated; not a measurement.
{"formula": "CaMg3(CO3)4", "space_group": "R32", "property": "quasiparticle band gap", "method": {"name": "G₀W₀ from r²SCAN, without phonons or spin–orbit coupling", "program": "dft", "known_error": "In our tests on 11 crystals to which it gave over 7 eV, G₀W₀ from r²SCAN missed the measured band gap by 0.45 eV on average and by up to 0.9, and was too wide in all five oxides and too narrow in three of four fluorides."}, "notes": ["Excitons absorb light below this gap: by some tens of meV in a covalent semiconductor, by up to several tenths of an eV in an oxide, and by 1 to 4 eV where molecular ions or separate groups, such as NO₂⁻ or VO₄³⁻, hold them.", "The DFT code gives the quasiparticle levels, and our own scripts extrapolate them in plane waves and k-points and interpolate them onto a denser mesh of k-points.", "Coordinates of k are in the reciprocal axes of the conventional cell."], "caution": "Some of these results are doubtful; see the notes after them.", "structure": {"cell": {"a": 9.507, "c": 7.773}, "sites": [["Ca", "3a", 0, 0, 0], ["Mg", "9d", 0.5438, 0, 0], ["C", "3b", 0, 0, 0.5], ["C", "9e", 0.4553, 0, 0.5], ["O", "9e", 0.5909, 0, 0.5], ["O", "9e", 0.8649, 0, 0.5], ["O", "18f", 0.0106, 0.2088, 0.1826]], "relaxed_in": "r²SCAN", "starting_structure": "a measured one from the Crystallography Open Database"}, "values": {"band_gap_eV": 9.04, "gap_type": "indirect, but nearly direct", "valence_top_at": "zone-boundary point k = (0.5, 0.5, 0)", "conduction_bottom_at": "near k = (0, 0.01, 0.7)", "least_direct_gap_eV": 9.05, "least_direct_gap_at": "near k = (0, 0.01, 0.7)", "numerical_error_eV": 0.11, "quasiparticle_weight_at_valence_top": 0.81, "quasiparticle_weight_at_conduction_bottom": 0.84, "gap_between_the_same_states_in_r²SCAN_eV": 5.7, "gap_between_the_same_states_with_bare_exchange_eV": 17.0}, "ground_state": {"method": "r²SCAN", "program": "dft", "energy_above_hull_meV_per_atom": 5, "band_gap_eV": 5.69, "magnetic_order": "none"}, "notes_on_the_results": {"notes": ["Other k-points, in another valley or along a flat band, lie so near an edge in energy that whether the gap is direct is too close to tell. Taken at face value, the valence band is about as high at Γ as at the zone-boundary point k = (0.5, 0.5, 0).", "In r²SCAN the valence-band top is at Γ, where G₀W₀'s band is too near its own top to tell which is higher.", "On 32 k-points, with the screening and the empty bands cut off at 100 eV, G₀W₀'s gap is an unconverged 8.65 eV. Extrapolating the mesh, from 16 and 32 points, changes that by 0.00 eV. Extrapolating the basis, by runs with harder PAW files and cutoffs of up to 260 eV on a coarser mesh, and by a remainder that is fitted to higher cutoffs in small cells, changes it by +0.40 eV. An edge lies between the mesh's points, where the correction is interpolated. The numerical error is about ±0.11 eV, mostly from the basis.", "Leaving out phonons usually makes so wide a gap wider than the real one, but G₀W₀ itself can fall short here, and the two errors then partly cancel: against measured gaps with the phonons' narrowing removed, G₀W₀ from r²SCAN was 0.3 eV too narrow in MgO and 0.9 in LiF."]}, "run_times": {"this_property": ["G₀W₀@r²SCAN quasiparticle energies with their ground state, 6 runs (20 atoms): from 9 s (2 k-points, 524 bands, 100 eV screening cutoff) to 58 s (32 k-points, 524 bands, 100 eV screening cutoff) on 4 vCPUs (AMD EPYC), summing to 3.1 min.", "r²SCAN single point with band energies (20 atoms, 54 k-points, bands at 6 k-points): 12 s on 4 vCPUs (AMD EPYC).", "Together these used 13 vCPU-minutes."]}}